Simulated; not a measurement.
{"series": "The ions of RhMe₃₋ₙFₙ, in the gas", "what_changes": "the number of Me ligands that F replaces, n", "about": "These values are gathered from the members' own records, and the series may have further members that aren't given here. A pair of members is compared in the methods that have both. The methods disagree on it if two put it in opposite orders, each by more than any stated margin, and it's otherwise too close to tell if one is within that margin. Signs are counted likewise. A percentage is null where the mean size is within the margin. Agreement between methods doesn't show that they're right.", "quantities": [{"quantity": "the vertical ionisation energy, in eV", "methods_and_checks": ["Single points in PySCF, in a triple-zeta basis with diffuse functions (quadruple zeta for CCSD(T)), on ωB97X-D3(BJ) structures, with a shared spin–orbit shift and, unless the value is vertical, zero-point energy. A member may never have been made. The check that follows covers only the members that are marked as within it. On 24 measured vertical ionisation energies of transition metals' compounds (d⁰ and d¹⁰ halides and oxides, metallocenes and two carbonyls), ωB97M-V is off by a mean of 0.22 eV (2.3%), which passes the limit of 5% that was set beforehand, as do its trends."], "members": [{"member": "RhMe3", "ωB97M-V": 8.01, "PBE0-D3(BJ)": 7.89, "r²SCAN-D4": 7.84, "B2GP-PLYP-D3(BJ)": 8.03, "CCSD(T)": 8.05}, {"member": "RhMeF2", "ωB97M-V": 10.2, "PBE0-D3(BJ)": 10.03, "r²SCAN-D4": 9.79, "B2GP-PLYP-D3(BJ)": 10.14, "CCSD(T)": 10.18}, {"member": "RhF3", "ωB97M-V": 11.79, "PBE0-D3(BJ)": 11.54, "r²SCAN-D4": 11.15, "B2GP-PLYP-D3(BJ)": 11.57, "CCSD(T)": 11.64}], "agreement": {"margin": 0.05, "all methods": {"on_each_member's_sign": {"agree": 3, "disagree": 0}, "on_each_pair's_order": {"agree": 3, "disagree": 0}}, "PBE0-D3(BJ) against ωB97M-V": {"on_each_member's_sign": {"agree": 3, "disagree": 0}, "on_each_pair's_order": {"agree": 3, "disagree": 0}, "mean_difference": -0.18, "mean_absolute_difference_as_percent_of_the_mean_size": 1.8, "mean_absolute_difference_in_changes_between_members_as_percent_of_their_mean_size": 3.4}, "r²SCAN-D4 against ωB97M-V": {"on_each_member's_sign": {"agree": 3, "disagree": 0}, "on_each_pair's_order": {"agree": 3, "disagree": 0}, "mean_difference": -0.407, "mean_absolute_difference_as_percent_of_the_mean_size": 4.1, "mean_absolute_difference_in_changes_between_members_as_percent_of_their_mean_size": 12.4}, "B2GP-PLYP-D3(BJ) against ωB97M-V": {"on_each_member's_sign": {"agree": 3, "disagree": 0}, "on_each_pair's_order": {"agree": 3, "disagree": 0}, "mean_difference": -0.0867, "mean_absolute_difference_as_percent_of_the_mean_size": 1.0, "mean_absolute_difference_in_changes_between_members_as_percent_of_their_mean_size": 6.3}, "CCSD(T) against ωB97M-V": {"on_each_member's_sign": {"agree": 3, "disagree": 0}, "on_each_pair's_order": {"agree": 3, "disagree": 0}, "mean_difference": -0.0433, "mean_absolute_difference_as_percent_of_the_mean_size": 0.7, "mean_absolute_difference_in_changes_between_members_as_percent_of_their_mean_size": 5.0}}}, {"quantity": "the adiabatic ionisation energy, in eV", "methods_and_checks": ["Single points in PySCF, in a triple-zeta basis with diffuse functions (quadruple zeta for CCSD(T)), on ωB97X-D3(BJ) structures, with a shared spin–orbit shift and, unless the value is vertical, zero-point energy. A member may never have been made. Each ion has the lowest form that any start reached. Other isomers weren't searched for, and may lie lower. The check that follows covers only the members that are marked as within it. On 23 measured adiabatic ionisation energies of transition metals' compounds (small oxides, carbonyls, Cp compounds and three monofluorides), ωB97M-V is off by a mean of 0.22 eV (2.9%), which passes the limit of 5% that was set beforehand, as do its trends."], "members": [{"member": "RhMe3", "ωB97M-V": 7.9, "PBE0-D3(BJ)": 7.73, "r²SCAN-D4": 7.63, "B2GP-PLYP-D3(BJ)": 7.86, "CCSD(T)": 7.89}, {"member": "RhMeF2", "ωB97M-V": 10.01, "PBE0-D3(BJ)": 9.83, "r²SCAN-D4": 9.65, "B2GP-PLYP-D3(BJ)": 9.92, "CCSD(T)": 9.98}, {"member": "RhF3", "note": "The methods disagree on the spin of RhF3⁺: the quartet is lower in PBE0-D3(BJ) and r²SCAN-D4, by up to 0.16 eV. The relaxed RhF3⁺ is taken as the doublet in every method. In r²SCAN-D4 the adiabatic ionisation energy is above the vertical one, by up to 0.13 eV in electronic energy, which a method's own lowest structures and states couldn't give. These are single points on ωB97X-D3(BJ)'s, so at least one of the two values is poor there.", "ωB97M-V": 11.64, "PBE0-D3(BJ)": 11.52, "r²SCAN-D4": 11.28, "B2GP-PLYP-D3(BJ)": 11.42, "CCSD(T)": 11.55}], "agreement": {"margin": 0.05, "all methods": {"on_each_member's_sign": {"agree": 3, "disagree": 0}, "on_each_pair's_order": {"agree": 3, "disagree": 0}}, "PBE0-D3(BJ) against ωB97M-V": {"on_each_member's_sign": {"agree": 3, "disagree": 0}, "on_each_pair's_order": {"agree": 3, "disagree": 0}, "mean_difference": -0.157, "mean_absolute_difference_as_percent_of_the_mean_size": 1.6, "mean_absolute_difference_in_changes_between_members_as_percent_of_their_mean_size": 1.6}, "r²SCAN-D4 against ωB97M-V": {"on_each_member's_sign": {"agree": 3, "disagree": 0}, "on_each_pair's_order": {"agree": 3, "disagree": 0}, "mean_difference": -0.33, "mean_absolute_difference_as_percent_of_the_mean_size": 3.4, "mean_absolute_difference_in_changes_between_members_as_percent_of_their_mean_size": 2.4}, "B2GP-PLYP-D3(BJ) against ωB97M-V": {"on_each_member's_sign": {"agree": 3, "disagree": 0}, "on_each_pair's_order": {"agree": 3, "disagree": 0}, "mean_difference": -0.117, "mean_absolute_difference_as_percent_of_the_mean_size": 1.2, "mean_absolute_difference_in_changes_between_members_as_percent_of_their_mean_size": 4.8}, "CCSD(T) against ωB97M-V": {"on_each_member's_sign": {"agree": 3, "disagree": 0}, "on_each_pair's_order": {"agree": 3, "disagree": 0}, "mean_difference": -0.0433, "mean_absolute_difference_as_percent_of_the_mean_size": 0.4, "mean_absolute_difference_in_changes_between_members_as_percent_of_their_mean_size": 2.1}}}, {"quantity": "the adiabatic electron affinity, in eV", "methods_and_checks": ["Single points in PySCF, in a triple-zeta basis with diffuse functions (quadruple zeta for CCSD(T)), on ωB97X-D3(BJ) structures, with a shared spin–orbit shift and, unless the value is vertical, zero-point energy. A member may never have been made. Each ion has the lowest form that any start reached. Other isomers weren't searched for, and may lie lower. The check that follows covers only the members that are marked as within it. On 36 measured adiabatic electron affinities of transition metals' compounds (mostly oxides and carbonyls, with only two halides), ωB97M-V is off by a mean of 0.20 eV (9.8%), which passes the limit of 12% that was set beforehand, as do its trends."], "members": [{"member": "RhMe3", "ωB97M-V": 0.48, "PBE0-D3(BJ)": 0.35, "r²SCAN-D4": 0.33, "B2GP-PLYP-D3(BJ)": 0.22, "CCSD(T)": 0.42}, {"member": "RhMeF2", "ωB97M-V": 2.78, "PBE0-D3(BJ)": 2.57, "r²SCAN-D4": 2.43, "B2GP-PLYP-D3(BJ)": 2.77, "CCSD(T)": 2.74}, {"member": "RhF3", "note": "The methods disagree on the spin of RhF3⁻: the quartet is lower in B2GP-PLYP-D3(BJ), by up to 0.04 eV. The relaxed RhF3⁻ is taken as the doublet in every method.", "ωB97M-V": 3.72, "PBE0-D3(BJ)": 3.38, "r²SCAN-D4": 3.14, "B2GP-PLYP-D3(BJ)": 3.53, "CCSD(T)": 3.59}], "agreement": {"margin": 0.05, "all methods": {"on_each_member's_sign": {"agree": 3, "disagree": 0}, "on_each_pair's_order": {"agree": 3, "disagree": 0}}, "PBE0-D3(BJ) against ωB97M-V": {"on_each_member's_sign": {"agree": 3, "disagree": 0}, "on_each_pair's_order": {"agree": 3, "disagree": 0}, "mean_difference": -0.227, "mean_absolute_difference_as_percent_of_the_mean_size": 9.7, "mean_absolute_difference_in_changes_between_members_as_percent_of_their_mean_size": 6.5}, "r²SCAN-D4 against ωB97M-V": {"on_each_member's_sign": {"agree": 3, "disagree": 0}, "on_each_pair's_order": {"agree": 3, "disagree": 0}, "mean_difference": -0.36, "mean_absolute_difference_as_percent_of_the_mean_size": 15.5, "mean_absolute_difference_in_changes_between_members_as_percent_of_their_mean_size": 13.3}, "B2GP-PLYP-D3(BJ) against ωB97M-V": {"on_each_member's_sign": {"agree": 3, "disagree": 0}, "on_each_pair's_order": {"agree": 3, "disagree": 0}, "mean_difference": -0.153, "mean_absolute_difference_as_percent_of_the_mean_size": 6.6, "mean_absolute_difference_in_changes_between_members_as_percent_of_their_mean_size": 7.7}, "CCSD(T) against ωB97M-V": {"on_each_member's_sign": {"agree": 3, "disagree": 0}, "on_each_pair's_order": {"agree": 3, "disagree": 0}, "mean_difference": -0.0767, "mean_absolute_difference_as_percent_of_the_mean_size": 3.3, "mean_absolute_difference_in_changes_between_members_as_percent_of_their_mean_size": 2.8}}}, {"quantity": "the peak of the total cross section for ionisation by electrons, in Å²", "methods_and_checks": ["The binary-encounter-Bethe (BEB) model, on PySCF's Hartree–Fock orbitals with its threshold moved to DFT's ionisation energy, or on G₀W₀'s levels from ωB97X-D3(BJ). Both have core potentials beyond Ne. On 1 measured peak cross section of a transition metal's compound, BEB on Hartree–Fock's levels is off by 0.30 Å² (2.0%), but that is too few to judge."], "members": [{"member": "RhMe3", "BEB on Hartree–Fock's levels": 15.6, "BEB on G₀W₀'s levels": 18.1}, {"member": "RhMeF2", "BEB on Hartree–Fock's levels": 8.86, "BEB on G₀W₀'s levels": 11.0}, {"member": "RhF3", "BEB on Hartree–Fock's levels": 6.72, "BEB on G₀W₀'s levels": 8.65}], "agreement": {"BEB on G₀W₀'s levels against BEB on Hartree–Fock's levels": {"on_each_member's_sign": {"agree": 3, "disagree": 0}, "on_each_pair's_order": {"agree": 3, "disagree": 0}, "mean_difference": 2.19, "mean_absolute_difference_as_percent_of_the_mean_size": 21.1, "mean_absolute_difference_in_changes_between_members_as_percent_of_their_mean_size": 6.4}}}, {"quantity": "the mean static electronic polarisability, in Å³", "methods_and_checks": ["ωB97M-V without its VV10 term, in PySCF, with all electrons in x2c-TZVPPall and diffuse functions. The polarisability is the electronic part alone, from the dipole in small static fields. The check that follows covers only the members that are marked as within it. On 16 measured polarisabilities (of hydrides, halides, three metallocenes and OsO4), ωB97M-V is off by a mean of 0.31 Å³ (3.6%), which passes the limit of 6% that was set beforehand, as do its trends."], "members": [{"member": "RhMe3", "ωB97M-V": 12.3}, {"member": "RhMeF2", "ωB97M-V": 7.37}, {"member": "RhF3", "ωB97M-V": 5.33}]}]}